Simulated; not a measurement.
{"formula": "CaGa2GeO6", "space_group": "C2/c", "property": "effective masses", "method": {"name": "r²SCAN without spin–orbit coupling or phonons, as the bare bands' conductivity masses, averaged over each edge's carriers at 300 K", "program": "The DFT code and BoltzTraP2 26.3.1", "known_error": "We have no test on bands as narrow as its holes', whose masses depend strongly on the functional, and whose real carriers often hop as small polarons, while in our tests the electrons' masses of 12 semiconductors were 8% off HSE06's."}, "notes": ["A carrier's mass is the harmonic mean over directions.", "The distance to the next band is the least at one k-point, among the states within 0.1 eV of the edge.", "Coordinates of k are in the reciprocal axes of the conventional cell.", "The remaining notes are on the crystal's structure and ground state.", "The gap in r²SCAN is typically 20 to 30% too narrow, by our tests."], "values": {"electron_mass_mₑ": 0.39, "electron_masses_by_direction_mₑ": {"at 6° from the normal to the ab plane": 0.38, "across that direction": 0.39}, "electron_density_of_states_mass_mₑ": 0.38, "effective_density_of_conduction_states_at_300_K_per_cm3": 5.9e+18, "conduction_bottom_at": "Γ", "distance_to_the_next_conduction_band_eV": 2.48, "hole_mass_mₑ": 10, "hole_masses_by_direction_mₑ": {"at 23° from [101]": 5.5, "at 2° from [10−1]": 13, "along b": 34}, "hole_density_of_states_mass_mₑ": 11, "effective_density_of_valence_states_at_300_K_per_cm3": 8.5e+20, "valence_top_at": "zone-boundary point k = (0, 1, 0)", "distance_to_the_next_valence_band_eV": 0.0}, "structure": {"cell": {"a": 8.932, "b": 10.875, "c": 5.921, "beta": 115.54}, "sites": [["Ca", "4e", 0, 0.1043, 0.25], ["Ga", "8f", 0.132, 0.4216, 0.1642], ["Ge", "4e", 0, 0.8087, 0.25], ["O", "8f", 0.0987, 0.2581, 0.0459], ["O", "8f", 0.1221, 0.4402, 0.4727], ["O", "8f", 0.1279, 0.084, 0.6896]], "relaxed_in": "r²SCAN", "starting_structure": "a calculated one from the Alexandria database"}, "ground_state": {"method": "r²SCAN", "program": "dft", "energy_above_hull_meV_per_atom": 91, "magnetic_order": "none"}, "run_times": {"this_property": ["r²SCAN single point with band energies, 6 runs (20 atoms, 36 k-points): from 11 s (bands at 60 k-points) to 23 s (bands at 296 k-points) on 16 vCPUs (AMD EPYC), summing to 96 s.", "BoltzTraP2, band interpolation and Boltzmann transport (20 atoms, 6 bands, 640 irreducible k-points): 31 s on 4 vCPUs (AMD EPYC).", "Together these used 28 vCPU-minutes."]}}